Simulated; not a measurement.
{"formula": "BaRu4Sb12", "space_group": "Im-3", "property": "surface energy and work function", "of": {"face": "(1 0 0)", "terminations": ["BaSb4, with 4 Sb at 1.48 Å beneath it as cut", "4 Sb, with 4 Ru at 0.87 Å beneath it as cut"]}, "method": {"name": "r²SCAN on a slab", "program": "dft", "known_error": "In our r²SCAN tests, work functions were 0.2 eV too low on average and up to 0.7 (37 faces of 16 crystals), and five elements' mean surface energies within 21% of measurement; compounds' are untested."}, "notes": ["The surface stress is rough: in our test on one face of a metal, it went from 0.8 to 1.9 N/m with the mesh and the thickness.", "The slab's two sides differ, so its energy and stress are their means, and any pair of numbers is in the order of the terminations.", "The slab is bare and stoichiometric. A learned potential (PET-OMat) chose its cut and starting positions, from which r²SCAN relaxed it, with its middle held. A reconstruction may have been missed, and no other thickness was tried.", "The values leave out spin–orbit coupling."], "structure": {"cell": {"a": 9.378}, "sites": [["Ba", "2a", 0, 0, 0], ["Ru", "8c", 0.25, 0.25, 0.25], ["Sb", "24g", 0, 0.1596, 0.3444]], "relaxed_in": "r²SCAN", "starting_structure": "a calculated one from the Materials Project", "slab": {"atoms": 51, "thickness_A": 14.1, "surface_cell": {"a": 9.38, "b": 9.38, "gamma": 90.0}}}, "values": {"mean_surface_energy_J_per_m2": 0.87, "work_function_eV": [4.03, 4.62], "mean_tensile_surface_stress_averaged_over_directions_N_per_m": 0.0, "outer_atoms_move_out_from_slab_middle_A": [{"Ba": -0.07, "Sb": 0.06}, {"Sb": -0.18}]}, "ground_state": {"method": "r²SCAN", "program": "dft", "energy_above_hull_meV_per_atom": 0, "magnetic_order": "none"}, "notes_on_the_results": {"notes": ["The cut breaks 4.5 Ba–Sb (3.56 Å), 4.5 Ru–Sb (2.65 Å) and 4.5 Sb–Sb (2.92 to 2.99 Å) bonds per nm², for the two new faces together.", "The remaining notes are on the crystal's structure and ground state.", "The ground state's Fermi level lies about 1.1 eV below a gap of about 0.5 eV, with 2 holes between them for every 17 atoms."]}, "run_times": {"this_property": ["The learned potential PET-OMat, first guess at the structure, which DFT may not use (17 atoms): 8 s on 4 vCPUs (AMD EPYC).", "The learned potential PET-OMat, screening and relaxations of candidate slabs, 3 runs (at most 112 atoms): from 76 s (1 face) to 2.8 min (8 faces) on 16 vCPUs, summing to 5.9 min.", "r²SCAN relaxation in a fixed cell, 5 runs (cell with vacuum): from 49 s (34 atoms, 25 k-points, 6 steps) to 8.9 min (68 atoms, 15 k-points, 6 steps) on 16 vCPUs, summing to 21 min.", "r²SCAN single point, 9 runs: from 90 s (17 atoms, 504 k-points) to 8.7 min (68 atoms, 28 k-points, cell with vacuum) on 16 vCPUs (Intel Xeon), summing to 35 min.", "Together these used 16 vCPU-hours.", "These runs were for 5 cuts of its faces together."]}}